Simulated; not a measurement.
{"formula": "Zr(NH3)F4", "space_group": "P-1", "property": "one free layer's structure and bands, and the energy to peel it off the crystal", "method": {"name": "r²SCAN+rVV10, with HSE06 for the gap that is marked so", "program": "dft", "known_error": "In our tests its exfoliation energies lay within the wide scatter of measurements for three crystals and 35% under the one measurement for a fourth, the gaps of 11 monolayers were on average a fifth narrower than tunnelling spectra give on a substrate (which itself narrows them), and the ionisation energies of three dichalcogenides were within 0.15 eV of the usual values on a substrate, so that with the narrow gaps their affinities came out 0.4 to 0.6 eV too large, while wide-gap BN's ionisation energy was 1.5 eV too small. Those tests were all without HSE06."}, "notes": ["The layers touch through hydrogen atoms and may be held by hydrogen bonds, which hold none of the crystals in our tests.", "Here k is in the reciprocal vectors of the layer's cell.", "The layer's values leave out spin–orbit coupling.", "The shortest contact between the crystal's layers is H–F.", "The layer was relaxed with about 14 Å of vacuum between its images, keeping its symmetry, and wasn't tested for distortions or unstable vibrations. Its cell is converged to about 0.3% by its stress, with any steps made between relaxations in fixed cells.", "The space group and the ground state are the bulk crystal's, as are the sizes of the errors in the later notes, though their warnings about the method hold for the layer too.", "The remaining notes are on the crystal's structure and ground state.", "The gap in r²SCAN+rVV10 is typically 20 to 30% too narrow, by our tests."], "caution": "Some of these results are doubtful; see the notes after them.", "structure": {"free_layer": {"layer_group_in_its_standard_setting": "p-1", "cell": {"a": 5.909, "b": 7.947, "gamma": 106.81}, "columns": ["element", "x", "y", "height_Å"], "atoms": [["Zr", 0.8283, 0.3553, -1.262], ["Zr", 0.7841, 0.8406, -0.993], ["Zr", 0.2159, 0.1594, 0.993], ["Zr", 0.1717, 0.6447, 1.262], ["N", 0.5097, 0.2878, -2.804], ["N", 0.4589, 0.7849, -2.48], ["N", 0.5411, 0.2151, 2.48], ["N", 0.4903, 0.7122, 2.804], ["H", 0.5413, 0.3803, -3.533], ["H", 0.5203, 0.821, -3.415], ["H", 0.4891, 0.17, -3.251], ["H", 0.3604, 0.6568, -2.507], ["H", 0.3539, 0.2845, -2.351], ["H", 0.3411, 0.8512, -2.227], ["H", 0.6589, 0.1488, 2.227], ["H", 0.6461, 0.7155, 2.351], ["H", 0.6396, 0.3432, 2.507], ["H", 0.5109, 0.83, 3.251], ["H", 0.4797, 0.179, 3.415], ["H", 0.4587, 0.6197, 3.533], ["F", 0.9849, 0.406, -2.989], ["F", 0.9267, 0.8127, -2.704], ["F", 0.7638, 0.0815, -1.788], ["F", 0.6651, 0.5574, -1.228], ["F", 0.103, 0.5966, -0.848], ["F", 0.1337, 0.2793, -0.792], ["F", 0.1496, 0.9636, -0.662], ["F", 0.5247, 0.2157, -0.169], ["F", 0.4753, 0.7843, 0.169], ["F", 0.8504, 0.0365, 0.662], ["F", 0.8663, 0.7207, 0.792], ["F", 0.897, 0.4034, 0.848], ["F", 0.3349, 0.4426, 1.228], ["F", 0.2362, 0.9185, 1.788], ["F", 0.0733, 0.1873, 2.704], ["F", 0.0151, 0.594, 2.989]], "relaxed_in": "r²SCAN+rVV10"}, "bulk_crystal": {"cell": {"a": 5.957, "b": 7.935, "c": 8.532, "alpha": 106.66, "beta": 104.86, "gamma": 106.31}, "sites": [["Zr", "2i", 0.2171, 0.2888, 0.3714], ["Zr", "2i", 0.2412, 0.7856, 0.3365], ["N", "2i", 0.17, 0.3559, 0.8722], ["N", "2i", 0.2009, 0.8551, 0.821], ["H", "2i", 0.1917, 0.29, 0.9585], ["H", "2i", 0.2142, 0.8865, 0.948], ["H", "2i", 0.2169, 0.4961, 0.9448], ["H", "2i", 0.3008, 0.7722, 0.796], ["H", "2i", 0.2944, 0.3458, 0.8109], ["H", "2i", 0.2919, 0.9774, 0.8097], ["F", "2i", 0.01, 0.7053, 0.4751], ["F", "2i", 0.0912, 0.9949, 0.342], ["F", "2i", 0.1418, 0.4835, 0.2624], ["F", "2i", 0.2485, 0.1699, 0.1448], ["F", "2i", 0.2889, 0.7434, 0.1099], ["F", "2i", 0.3936, 0.5733, 0.5839], ["F", "2i", 0.4239, 0.2676, 0.6053], ["F", "2i", 0.453, 0.951, 0.6108]], "relaxed_in": "r²SCAN+rVV10", "starting_structure": "a calculated one from the Materials Project"}}, "values": {"exfoliation_energy_meV_per_Å2": 32.7, "exfoliation_energy_meV_per_atom": 41, "layer_band_gap_eV": 5.88, "layer_gap_is_direct": false, "layer_least_direct_gap_eV": 6.05, "layer_valence_top_at": "Γ", "layer_conduction_bottom_at": "k = (0.5, 0)", "layer_band_gap_hse06_eV": 7.23, "layer_ionisation_energy_eV": 7.76, "layer_electron_affinity_eV": 1.88, "layer_magnetic_order": "none", "layer_thickness_between_outermost_nuclei_Å": 7.07, "layer_strain_when_freed_percent": {"least": -1.1, "greatest": 0.2}, "layer_spacing_in_the_crystal_Å": 7.61, "shortest_contact_between_layers_Å": 1.91}, "ground_state": {"method": "r²SCAN+rVV10", "program": "dft", "energy_above_hull_meV_per_atom": 0, "magnetic_order": "none"}, "notes_on_the_results": {"notes": ["Where the edges lie is less sure than the gap, since other valleys may come close.", "In HSE06, by the DFT code, at the same positions and without spin–orbit coupling, the layer's gap is 7.23 eV, indirect by 0.19 eV. The crystal's gap in HSE06 is 6.81 eV."]}, "run_times": {"this_property": ["r²SCAN+rVV10 single point, 14 runs (36 atoms): from 9 s to 14 s (both of those: 48 k-points) on 16 vCPUs (AMD EPYC), summing to 2.6 min.", "r²SCAN+rVV10 relaxation in a fixed cell, 9 runs (36 atoms): from 18 s (12 k-points, cell with vacuum, 6 steps) to 29 s (48 k-points, 7 steps) on 16 vCPUs (AMD EPYC), summing to 3.3 min.", "r²SCAN+rVV10 single point with band energies, 2 runs (36 atoms, 12 k-points, cell with vacuum): 19 s (bands at 28 k-points) and 29 s (bands at 67 k-points) on 16 vCPUs (AMD EPYC).", "HSE06 single point with band energies (36 atoms, 9 k-points, bands at 2 k-points, cell with vacuum): 34 s on 32 vCPUs (AMD EPYC).", "HSE06 single point with band energies (36 atoms, 16 k-points, bands at 1 k-point): 23 s on 16 vCPUs (AMD EPYC).", "Together these used 2.2 vCPU-hours."]}}